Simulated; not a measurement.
{"formula": "Cu2InRuO6", "space_group": "P-1", "property": "band gap", "method": {"name": "HSE06, without phonons or spin–orbit coupling", "program": "dft", "known_error": "In our tests on 44 magnetic insulators of 3d metals, HSE06 missed the measured gap, mostly an edge of absorption, by 0.7 eV on average, and was usually too wide."}, "notes": ["The least direct gap is taken within one spin.", "HSE06's band edges were sought on its k-mesh, at points where the ground state's bands lie at or near their edges, and where its own levels pointed to a narrower gap. So a place that symmetry doesn't fix is usually taken from those bands, and is only rough.", "HSE06 with spin–orbit coupling isn't set up here for magnets.", "Spin–orbit coupling, which is left out, may change this gap.", "Coordinates of k are in the reciprocal axes of the conventional cell.", "The remaining notes are on the crystal's structure and ground state.", "r²SCAN binds monovalent Cu in oxides too weakly against divalent Cu and the metal, by about 0.1 eV for each Cu atom in our test against measurement. So it makes Cu₂O unstable against CuO and Cu, though the real one is stable.", "r²SCAN can choose the wrong magnetic order, or give one to a crystal that really has none."], "caution": "Some of these results are doubtful; see the notes after them.", "structure": {"cell": {"a": 5.548, "b": 5.71, "c": 7.127, "alpha": 84.6, "beta": 85, "gamma": 87.02}, "sites": [["Cu", "2i", 0.2145, 0.165, 0.2471], ["Cu", "2i", 0.256, 0.6127, 0.9376], ["In", "2i", 0.2521, 0.633, 0.4304], ["Ru", "2i", 0.2396, 0.1903, 0.7666], ["O", "2i", 0.0769, 0.6356, 0.1747], ["O", "2i", 0.1129, 0.8948, 0.8203], ["O", "2i", 0.1188, 0.2515, 0.4986], ["O", "2i", 0.3465, 0.2599, 0.0022], ["O", "2i", 0.3945, 0.5177, 0.6911], ["O", "2i", 0.454, 0.9317, 0.3275]], "relaxed_in": "r²SCAN", "starting_structure": "a calculated one from the Alexandria database"}, "values": {"band_gap_eV": 1.86, "gap_type": "between opposite spins", "valence_top_at": "near k = (0.26, 0.45, −0.27)", "conduction_bottom_at": "zone-boundary point k = (0, 0.5, 0.5)", "least_direct_gap_eV": 2.24, "least_direct_gap_at": "Γ", "band_gap_with_spin_orbit_eV": null}, "ground_state": {"method": "r²SCAN", "program": "dft", "energy_above_hull_meV_per_atom": 76, "band_gap_eV": 0.39, "magnetic_order": "ferrimagnetic"}, "notes_on_the_results": {"notes": ["The valence top is in the majority spin, and the conduction bottom in the other.", "HSE06 can hold up moments and open a false gap in a compound of a 4d or 5d metal that is really a metal, as many ruthenates and molybdates are.", "The remaining notes are on the crystal's structure and ground state.", "The crystal's relaxation began in space group C2/c with 20 atoms in the primitive cell, and didn't keep that symmetry.", "The ground state leaves out spin–orbit coupling, which is strong on Ru, and can change or remove the moments, and with them the order and any gap."]}, "run_times": {"this_property": ["HSE06 single point with band energies (20 atoms, 32 k-points, bands at 3 k-points, spin-polarised): 64 s on 16 vCPUs (Intel Xeon)."]}}